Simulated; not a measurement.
{"formula": "YZrAs", "space_group": "P4/nmm", "property": "optical response and colour of a metal", "method": {"name": "r²SCAN", "program": "dft", "known_error": "In our tests on 21 metals, its reflectance near 633 nm missed the measured one by 4 percentage points in the median, but by 19 to 28 in copper, TiN and AuAl₂, and in an earlier test by 38 in VN."}, "notes": ["The spectrum is that of independent particles, without local fields or spin–orbit coupling. The free electrons' damping isn't calculated, but taken as 0.1 eV. The transitions between bands are smeared by 0.1 eV, and their lifetimes, which would smooth peaks and dips, are left out.", "A reflectance is a flat surface's at normal incidence, and the colour is that of its mirror reflection in daylight. They and ε are means over polarisations. The film is free-standing and has that mean ε, and the sunlight is AM1.5G. The sphere is far smaller than the wavelength, and a value for a range is a mean over photon energy. The dip is the lowest clear local minimum from 390 to 750 nm, and its place is only rough.", "These are the figures of the magnetic order that is given, and can change much with that order. The plasma energy and colour can be far off if the moments are false.", "The lowest plasmon is taken as the first energy at which ε₁ rises through zero with an ε₂ under 2, or under 5 if that zero is sharp. The strongest peak of energy loss can lie far higher. Over 8 eV ε₁ often grazes zero, so the plasmon can be many eV wide, and another zero could have counted. Its energy hasn't been tested against measurement.", "The remaining notes are on the crystal's structure and ground state.", "r²SCAN can give a metal moments that are too large, or that the real one lacks, and can choose the wrong order."], "structure": {"origin_choice": 2, "cell": {"a": 4.112, "c": 7.961}, "sites": [["Y", "2c", 0.25, 0.25, 0.3586], ["Zr", "2a", 0.75, 0.25, 0], ["As", "2c", 0.25, 0.25, 0.7431]], "relaxed_in": "r²SCAN", "starting_structure": "a calculated one from the Alexandria database"}, "values": {"unscreened_plasma_energy_of_free_electrons_eV": 3.51, "least_unscreened_plasma_energy_over_polarisations_eV": 2.2, "polarisation_of_plasmon_and_onset": "across c", "lowest_plasmon_eV": 16.61, "interband_onset_eV": null, "reflectance_percent": {"450 nm": 40, "550 nm": 39, "633 nm": 40, "650 nm": 42}, "permittivity_at_633_nm": {"ε1": 3.0, "ε2": 12}, "dip_in_reflectance": {"wavelength_nm": 530, "reflectance_percent": 39}, "interband_ε2": {"0.5 eV": 26, "0.75 eV": 25, "1 eV": 20, "1.25 eV": 23, "1.5 eV": 20, "2 eV": 11, "3 eV": 12, "5 eV": 8.5}, "colour_CIELAB": {"L*": 69, "a*": 1, "b*": -1, "C*": 1}, "sunlight_absorbed_by_an_opaque_piece_percent": 52, "daylight_through_a_10_nm_film_percent": 37, "width_of_hyperbolic_range_eV": 0.0, "absorption_of_a_small_sphere_in_water_um2_per_um3": {"400 to 700 nm": 15, "700 to 1350 nm": 6.7}, "mean_interband_ε2_from_800_to_2500_nm": 23}, "ground_state": {"method": "r²SCAN", "program": "dft", "energy_above_hull_meV_per_atom": 73, "magnetic_order": "ferromagnetic"}, "notes_on_the_results": {"notes": ["The free electrons' plasma energy is 3.51 eV (4.0 across c and 2.2 along c). The plasmon is given for light polarised across c, where the crystal conducts best. That polarisation's ε₁ first rises through zero at 1.04 eV, but with an ε₂ of 21 that is too damped to count as a plasmon. The lowest zero that is sharp, or has little loss, is the plasmon at 16.61 eV.", "Up to 8 eV, the mean ε₂ of the transitions between bands has a local peak of 14 at 3.5 eV. For light polarised across c, the ε₂ of the transitions between bands is already over 1 at 0.3 eV, the lowest energy that is looked at, so no onset is given. A clear window, in which it stays under 1 just above the plasmon, is looked for only where the plasmon lies under 5 eV.", "At 633 nm, depending on the polarisation, it reflects 38% across c and 45% along c, a contrast of 7 points.", "The absorption of a small sphere of it in water has no strong, clear peak between 0.5 and 5 eV, but rises to 53 μm² per μm³ by 5 eV. The sphere's plasmon needs ε₁ near −3.5 and a small ε₂.", "From 4.53 eV to 5.59 eV, ε₁ is negative for one polarisation and positive for another, and that is the widest of several such stretches. But to count as hyperbolic it has to be larger in size than ε₂ in both, and no such range is 0.05 eV wide. Within that stretch it comes nearest at 4.92 eV, where ε is −0.75 + 9.3i across c and 1.3 + 7.5i along c."]}, "run_times": {"this_property": ["r²SCAN single point with independent-particle optics (6 atoms, 648 k-points, 324-point k-mesh for the optics, 99 bands, k·p interpolation between the k-points, spin-polarised): 3.1 min on 4 vCPUs (Intel Xeon)."]}}